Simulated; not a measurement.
{"series": "Selective deposition: each precursor on bare tetragonal W₂N(001), of the β-Mo₂N type", "what_changes": "the precursor", "about": "These values are gathered from the members' own records, and the series may have further members that aren't given here. A pair of members is compared in the methods that have both. The methods disagree on it if two put it in opposite orders, each by more than any stated margin, and it's otherwise too close to tell if one is within that margin. Signs are counted likewise. A percentage is null where the mean size is within the margin. Agreement between methods doesn't show that they're right.", "quantities": [{"quantity": "the whole molecule's adsorption energy, in eV", "methods_and_checks": ["Plane-wave PAW DFT on slabs in the DFT code. Learned potentials proposed the structures, r²SCAN+rVV10 converged them, and any other method is a single point on those. Energies have no zero-point terms. The fastest of the searched reactions is taken for each member, by transition-state theory at 250 °C and 10 Pa, so its sort can change along the series. No rate can exceed the gas's collisions with a site. A star marks what is bound to the surface, and an amorphous face is one small patch, whose sites may not be typical. A product can fall back until its by-product leaves, or until a further step uses it up, which is assumed to take a second. An H atom that splits off an arriving molecule on a metal is assumed not to return. This method's transition states missed our check against measurements: r²SCAN+rVV10 put 18 of 19, mostly of small molecules on silicon and metals, lower against the gas than experiments do, and was off by 0.38 eV on average (76% of their mean size, or 3.7 decades in a rate at 250 °C), and rev-vdW-DF2 by 0.30 eV (59%). A second check judged r²SCAN+rVV10's mean errors by pass marks that we fixed beforehand. Its measurements are mostly of small molecules, and its desorptions mostly of weakly bound ones, near 200 K. The 55 free-energy barriers to desorption from metals were 22% off, mostly too high, which passes, but is no better than guessing one value for all (rev-vdW-DF2 was 30% off, mostly too low, and misses). Without Au and Ag r²SCAN+rVV10's error is 32%, which would miss. The 31 on bare oxides and graphite were 18% off, which passes (rev-vdW-DF2 was 29% off, and misses). The 20 prefactors of desorption were 1.5 decades off, mostly too high, which only just passes, but is no better than guessing one value for all. The 16 free-energy barriers to a first reaction on metals were 26% off, mostly too low, which misses (rev-vdW-DF2 was 26% off, mostly too low, and misses). The 14 free-energy barriers to a layer's decomposition on metals were 51% off, mostly too high, which misses, and is no better than guessing one value for all (rev-vdW-DF2 was 50% off, and misses). The worst was four times too high, in a perfect layer that left its fragments no free site, and 3 more layers gave no value. The 10 chances that a precursor reacts at a collision were 4.2 decades off, too high in 8, which misses, and is no better than guessing one value for all (rev-vdW-DF2 was 4.0 decades off, too high in 8, and misses). About half of those references are our estimates from the dose that saturates a face, whereas the calculation is for its best site. The 12 chances that H₂ or CH₄ reacts at a collision with a metal were 1.6 decades off, too high in 12, which passes (rev-vdW-DF2 was 1.0 decades off, too high in 10, and passes). The 43 full layers' densities were 27% off, which misses. On metals the outcome was right for 42 of 43 molecules that react on heating, and 18 of 27 that leave whole, which misses. Another 5 of its slowest cases hadn't ended. No rate was checked for a precursor of Mo, Ru or Hf, on a native oxide, or for any precursor on a layer. These are calculated steps on ideal slabs, and no forecast of whether or where a film grows, even where the methods agree. A rule that we built on such steps called 22 of 50 published cases of selective deposition rightly (44%), where always saying “no selectivity” gets 25."], "members": [{"member": "Hf(NMe₂)₄ [tetrakis(dimethylamido)hafnium]", "r²SCAN+rVV10": -4.87, "rev-vdW-DF2": -4.08, "optB88-vdW": -4.13}, {"member": "HfCl₄ [hafnium tetrachloride]", "r²SCAN+rVV10": -4.76, "rev-vdW-DF2": -4.01, "optB88-vdW": -3.96}, {"member": "Mo(CO)₆ [hexacarbonylmolybdenum]", "r²SCAN+rVV10": -4.68, "rev-vdW-DF2": -3.68, "optB88-vdW": -3.6}, {"member": "MoCl₅ [molybdenum pentachloride]", "r²SCAN+rVV10": -8.21, "rev-vdW-DF2": -7.15, "optB88-vdW": -7.12}, {"member": "MoF₆ [molybdenum hexafluoride]", "r²SCAN+rVV10": -5.78, "rev-vdW-DF2": -4.42, "optB88-vdW": -4.64}, {"member": "MoO₂Cl₂ [dichlorodioxomolybdenum]", "r²SCAN+rVV10": -6.95, "rev-vdW-DF2": -6.04, "optB88-vdW": -6.03}, {"member": "Ru(tmm)(CO)₃ [tricarbonyl(trimethylenemethane)ruthenium]", "note": "The bound molecule has a bond far longer than in the gas (Ru–C, by 73%), so it's only loosely called whole. Its binding, and the barriers that count from it, are those of a molecule that has already opened or partly come apart.", "r²SCAN+rVV10": -5.27, "rev-vdW-DF2": -4.31, "optB88-vdW": -4.17}, {"member": "RuO₄ [ruthenium tetroxide]", "r²SCAN+rVV10": -11.46, "rev-vdW-DF2": -10.11, "optB88-vdW": -10.25}]}, {"quantity": "the energy of the fastest reaction's top, from the reactants, in eV", "methods_and_checks": ["Plane-wave PAW DFT on slabs in the DFT code. Learned potentials proposed the structures, r²SCAN+rVV10 converged them, and any other method is a single point on those. Energies have no zero-point terms. The fastest of the searched reactions is taken for each member, by transition-state theory at 250 °C and 10 Pa, so its sort can change along the series. No rate can exceed the gas's collisions with a site. A star marks what is bound to the surface, and an amorphous face is one small patch, whose sites may not be typical. A product can fall back until its by-product leaves, or until a further step uses it up, which is assumed to take a second. An H atom that splits off an arriving molecule on a metal is assumed not to return. This method's transition states missed our check against measurements: r²SCAN+rVV10 put 18 of 19, mostly of small molecules on silicon and metals, lower against the gas than experiments do, and was off by 0.38 eV on average (76% of their mean size, or 3.7 decades in a rate at 250 °C), and rev-vdW-DF2 by 0.30 eV (59%). A second check judged r²SCAN+rVV10's mean errors by pass marks that we fixed beforehand. Its measurements are mostly of small molecules, and its desorptions mostly of weakly bound ones, near 200 K. The 55 free-energy barriers to desorption from metals were 22% off, mostly too high, which passes, but is no better than guessing one value for all (rev-vdW-DF2 was 30% off, mostly too low, and misses). Without Au and Ag r²SCAN+rVV10's error is 32%, which would miss. The 31 on bare oxides and graphite were 18% off, which passes (rev-vdW-DF2 was 29% off, and misses). The 20 prefactors of desorption were 1.5 decades off, mostly too high, which only just passes, but is no better than guessing one value for all. The 16 free-energy barriers to a first reaction on metals were 26% off, mostly too low, which misses (rev-vdW-DF2 was 26% off, mostly too low, and misses). The 14 free-energy barriers to a layer's decomposition on metals were 51% off, mostly too high, which misses, and is no better than guessing one value for all (rev-vdW-DF2 was 50% off, and misses). The worst was four times too high, in a perfect layer that left its fragments no free site, and 3 more layers gave no value. The 10 chances that a precursor reacts at a collision were 4.2 decades off, too high in 8, which misses, and is no better than guessing one value for all (rev-vdW-DF2 was 4.0 decades off, too high in 8, and misses). About half of those references are our estimates from the dose that saturates a face, whereas the calculation is for its best site. The 12 chances that H₂ or CH₄ reacts at a collision with a metal were 1.6 decades off, too high in 12, which passes (rev-vdW-DF2 was 1.0 decades off, too high in 10, and passes). The 43 full layers' densities were 27% off, which misses. On metals the outcome was right for 42 of 43 molecules that react on heating, and 18 of 27 that leave whole, which misses. Another 5 of its slowest cases hadn't ended. No rate was checked for a precursor of Mo, Ru or Hf, on a native oxide, or for any precursor on a layer. These are calculated steps on ideal slabs, and no forecast of whether or where a film grows, even where the methods agree. A rule that we built on such steps called 22 of 50 published cases of selective deposition rightly (44%), where always saying “no selectivity” gets 25."], "members": [{"member": "Hf(NMe₂)₄ [tetrakis(dimethylamido)hafnium]", "note": "Hf(NMe₂)₄ → C₈H₂₃HfN₄* + H*, by C–H scission, on the face's metal atoms.", "r²SCAN+rVV10": -4.36, "rev-vdW-DF2": -3.6, "optB88-vdW": -3.64}, {"member": "HfCl₄ [hafnium tetrachloride]", "note": "HfCl₄ → HfCl₃* + Cl*.", "r²SCAN+rVV10": -3.93, "rev-vdW-DF2": -3.17, "optB88-vdW": -3.15}, {"member": "Mo(CO)₆ [hexacarbonylmolybdenum]", "note": "Mo(CO)₆ → MoC₅O₅* + CO*. One of its bonds parts where no saddle was located, so its saddle is that of another stage. Its saddle is very loose, or another motion's.", "r²SCAN+rVV10": -3.79, "rev-vdW-DF2": -2.85, "optB88-vdW": -2.76}, {"member": "MoCl₅ [molybdenum pentachloride]", "note": "MoCl₅ → MoCl₃* + Cl* + Cl*, in which further bonds part too. Bonds other than its own changed too, and the energies include that.", "r²SCAN+rVV10": -7.82, "rev-vdW-DF2": -6.77, "optB88-vdW": -6.74}, {"member": "MoF₆ [molybdenum hexafluoride]", "note": "MoF₆ → MoF₅* + F*.", "r²SCAN+rVV10": -5.24, "rev-vdW-DF2": -4.13, "optB88-vdW": -4.26}, {"member": "MoO₂Cl₂ [dichlorodioxomolybdenum]", "note": "MoO₂Cl₂ → MoO₂Cl* + Cl*. Another proposed path, which might be lower, came to nothing in DFT. Its product is only a shoulder just past the saddle, and no settled form of it was found.", "r²SCAN+rVV10": -6.5, "rev-vdW-DF2": -5.58, "optB88-vdW": -5.59}, {"member": "Ru(tmm)(CO)₃ [tricarbonyl(trimethylenemethane)ruthenium]", "note": "Ru(tmm)(CO)₃ → C₇H₅O₃Ru* + H*, by C–H scission, on the face's metal atoms. The bound molecule has a bond far longer than in the gas (Ru–C, by 73%), so it's only loosely called whole. Its binding, and the barriers that count from it, are those of a molecule that has already opened or partly come apart.", "r²SCAN+rVV10": -4.68, "rev-vdW-DF2": -3.73, "optB88-vdW": -3.56}, {"member": "RuO₄ [ruthenium tetroxide]", "note": "RuO₄ → RuO₃* + O*. Its product is only a shoulder just past the saddle, and no settled form of it was found. One of its bonds parts where no saddle was located, so its saddle is that of another stage. Its saddle is very loose, or another motion's.", "r²SCAN+rVV10": -10.4, "rev-vdW-DF2": -9.06, "optB88-vdW": -9.37}]}, {"quantity": "the fastest reaction's barrier from the bound molecule, in eV", "methods_and_checks": ["Plane-wave PAW DFT on slabs in the DFT code. Learned potentials proposed the structures, r²SCAN+rVV10 converged them, and any other method is a single point on those. Energies have no zero-point terms. The fastest of the searched reactions is taken for each member, by transition-state theory at 250 °C and 10 Pa, so its sort can change along the series. No rate can exceed the gas's collisions with a site. A star marks what is bound to the surface, and an amorphous face is one small patch, whose sites may not be typical. A product can fall back until its by-product leaves, or until a further step uses it up, which is assumed to take a second. An H atom that splits off an arriving molecule on a metal is assumed not to return. This method's transition states missed our check against measurements: r²SCAN+rVV10 put 18 of 19, mostly of small molecules on silicon and metals, lower against the gas than experiments do, and was off by 0.38 eV on average (76% of their mean size, or 3.7 decades in a rate at 250 °C), and rev-vdW-DF2 by 0.30 eV (59%). A second check judged r²SCAN+rVV10's mean errors by pass marks that we fixed beforehand. Its measurements are mostly of small molecules, and its desorptions mostly of weakly bound ones, near 200 K. The 55 free-energy barriers to desorption from metals were 22% off, mostly too high, which passes, but is no better than guessing one value for all (rev-vdW-DF2 was 30% off, mostly too low, and misses). Without Au and Ag r²SCAN+rVV10's error is 32%, which would miss. The 31 on bare oxides and graphite were 18% off, which passes (rev-vdW-DF2 was 29% off, and misses). The 20 prefactors of desorption were 1.5 decades off, mostly too high, which only just passes, but is no better than guessing one value for all. The 16 free-energy barriers to a first reaction on metals were 26% off, mostly too low, which misses (rev-vdW-DF2 was 26% off, mostly too low, and misses). The 14 free-energy barriers to a layer's decomposition on metals were 51% off, mostly too high, which misses, and is no better than guessing one value for all (rev-vdW-DF2 was 50% off, and misses). The worst was four times too high, in a perfect layer that left its fragments no free site, and 3 more layers gave no value. The 10 chances that a precursor reacts at a collision were 4.2 decades off, too high in 8, which misses, and is no better than guessing one value for all (rev-vdW-DF2 was 4.0 decades off, too high in 8, and misses). About half of those references are our estimates from the dose that saturates a face, whereas the calculation is for its best site. The 12 chances that H₂ or CH₄ reacts at a collision with a metal were 1.6 decades off, too high in 12, which passes (rev-vdW-DF2 was 1.0 decades off, too high in 10, and passes). The 43 full layers' densities were 27% off, which misses. On metals the outcome was right for 42 of 43 molecules that react on heating, and 18 of 27 that leave whole, which misses. Another 5 of its slowest cases hadn't ended. No rate was checked for a precursor of Mo, Ru or Hf, on a native oxide, or for any precursor on a layer. These are calculated steps on ideal slabs, and no forecast of whether or where a film grows, even where the methods agree. A rule that we built on such steps called 22 of 50 published cases of selective deposition rightly (44%), where always saying “no selectivity” gets 25."], "members": [{"member": "Hf(NMe₂)₄ [tetrakis(dimethylamido)hafnium]", "note": "Hf(NMe₂)₄ → C₈H₂₃HfN₄* + H*, by C–H scission, on the face's metal atoms.", "r²SCAN+rVV10": 0.51, "rev-vdW-DF2": 0.49, "optB88-vdW": 0.49}, {"member": "HfCl₄ [hafnium tetrachloride]", "note": "HfCl₄ → HfCl₃* + Cl*.", "r²SCAN+rVV10": 0.83, "rev-vdW-DF2": 0.83, "optB88-vdW": 0.81}, {"member": "Mo(CO)₆ [hexacarbonylmolybdenum]", "note": "Mo(CO)₆ → MoC₅O₅* + CO*. One of its bonds parts where no saddle was located, so its saddle is that of another stage. Its saddle is very loose, or another motion's.", "r²SCAN+rVV10": 0.9, "rev-vdW-DF2": 0.83, "optB88-vdW": 0.83}, {"member": "MoCl₅ [molybdenum pentachloride]", "note": "MoCl₅ → MoCl₃* + Cl* + Cl*, in which further bonds part too. Bonds other than its own changed too, and the energies include that.", "r²SCAN+rVV10": 0.39, "rev-vdW-DF2": 0.38, "optB88-vdW": 0.38}, {"member": "MoF₆ [molybdenum hexafluoride]", "note": "MoF₆ → MoF₅* + F*.", "r²SCAN+rVV10": 0.54, "rev-vdW-DF2": 0.29, "optB88-vdW": 0.38}, {"member": "MoO₂Cl₂ [dichlorodioxomolybdenum]", "note": "MoO₂Cl₂ → MoO₂Cl* + Cl*. Another proposed path, which might be lower, came to nothing in DFT. Its product is only a shoulder just past the saddle, and no settled form of it was found.", "r²SCAN+rVV10": 0.45, "rev-vdW-DF2": 0.46, "optB88-vdW": 0.44}, {"member": "Ru(tmm)(CO)₃ [tricarbonyl(trimethylenemethane)ruthenium]", "note": "Ru(tmm)(CO)₃ → C₇H₅O₃Ru* + H*, by C–H scission, on the face's metal atoms. The bound molecule has a bond far longer than in the gas (Ru–C, by 73%), so it's only loosely called whole. Its binding, and the barriers that count from it, are those of a molecule that has already opened or partly come apart.", "r²SCAN+rVV10": 0.59, "rev-vdW-DF2": 0.58, "optB88-vdW": 0.61}, {"member": "RuO₄ [ruthenium tetroxide]", "note": "RuO₄ → RuO₃* + O*. Its product is only a shoulder just past the saddle, and no settled form of it was found. One of its bonds parts where no saddle was located, so its saddle is that of another stage. Its saddle is very loose, or another motion's.", "r²SCAN+rVV10": 1.06, "rev-vdW-DF2": 1.05, "optB88-vdW": 0.88}]}, {"quantity": "the fastest reaction's effective free-energy barrier G at 250 °C and 10 Pa, in eV, such that its rate for a site is (kT/h) exp(−G/kT)", "methods_and_checks": ["Plane-wave PAW DFT on slabs in the DFT code. Learned potentials proposed the structures, r²SCAN+rVV10 converged them, and any other method is a single point on those. Energies have no zero-point terms. The fastest of the searched reactions is taken for each member, by transition-state theory at 250 °C and 10 Pa, so its sort can change along the series. No rate can exceed the gas's collisions with a site. A star marks what is bound to the surface, and an amorphous face is one small patch, whose sites may not be typical. A product can fall back until its by-product leaves, or until a further step uses it up, which is assumed to take a second. An H atom that splits off an arriving molecule on a metal is assumed not to return. This method's transition states missed our check against measurements: r²SCAN+rVV10 put 18 of 19, mostly of small molecules on silicon and metals, lower against the gas than experiments do, and was off by 0.38 eV on average (76% of their mean size, or 3.7 decades in a rate at 250 °C), and rev-vdW-DF2 by 0.30 eV (59%). A second check judged r²SCAN+rVV10's mean errors by pass marks that we fixed beforehand. Its measurements are mostly of small molecules, and its desorptions mostly of weakly bound ones, near 200 K. The 55 free-energy barriers to desorption from metals were 22% off, mostly too high, which passes, but is no better than guessing one value for all (rev-vdW-DF2 was 30% off, mostly too low, and misses). Without Au and Ag r²SCAN+rVV10's error is 32%, which would miss. The 31 on bare oxides and graphite were 18% off, which passes (rev-vdW-DF2 was 29% off, and misses). The 20 prefactors of desorption were 1.5 decades off, mostly too high, which only just passes, but is no better than guessing one value for all. The 16 free-energy barriers to a first reaction on metals were 26% off, mostly too low, which misses (rev-vdW-DF2 was 26% off, mostly too low, and misses). The 14 free-energy barriers to a layer's decomposition on metals were 51% off, mostly too high, which misses, and is no better than guessing one value for all (rev-vdW-DF2 was 50% off, and misses). The worst was four times too high, in a perfect layer that left its fragments no free site, and 3 more layers gave no value. The 10 chances that a precursor reacts at a collision were 4.2 decades off, too high in 8, which misses, and is no better than guessing one value for all (rev-vdW-DF2 was 4.0 decades off, too high in 8, and misses). About half of those references are our estimates from the dose that saturates a face, whereas the calculation is for its best site. The 12 chances that H₂ or CH₄ reacts at a collision with a metal were 1.6 decades off, too high in 12, which passes (rev-vdW-DF2 was 1.0 decades off, too high in 10, and passes). The 43 full layers' densities were 27% off, which misses. On metals the outcome was right for 42 of 43 molecules that react on heating, and 18 of 27 that leave whole, which misses. Another 5 of its slowest cases hadn't ended. No rate was checked for a precursor of Mo, Ru or Hf, on a native oxide, or for any precursor on a layer. These are calculated steps on ideal slabs, and no forecast of whether or where a film grows, even where the methods agree. A rule that we built on such steps called 22 of 50 published cases of selective deposition rightly (44%), where always saying “no selectivity” gets 25."], "members": [{"member": "Hf(NMe₂)₄ [tetrakis(dimethylamido)hafnium]", "note": "Hf(NMe₂)₄ → C₈H₂₃HfN₄* + H*, by C–H scission, on the face's metal atoms. In r²SCAN+rVV10 that rate is 10^4.1 s⁻¹. Even unreacted, the molecule stays bound for over a second.", "r²SCAN+rVV10": 0.93, "rev-vdW-DF2": 0.93, "optB88-vdW": 0.93}, {"member": "HfCl₄ [hafnium tetrachloride]", "note": "HfCl₄ → HfCl₃* + Cl*. No value is given, since a reaction is crossed far faster than any lasts, so that the rate would rest on what happens next. Even unreacted, the molecule stays bound for over a second."}, {"member": "Mo(CO)₆ [hexacarbonylmolybdenum]", "note": "Mo(CO)₆ → MoC₅O₅* + CO*. One of its bonds parts where no saddle was located, so its saddle is that of another stage. Its saddle is very loose, or another motion's. In r²SCAN+rVV10 that rate is 10^4.0 s⁻¹. Even unreacted, the molecule stays bound for over a second.", "r²SCAN+rVV10": 0.93, "rev-vdW-DF2": 0.93, "optB88-vdW": 0.93}, {"member": "MoCl₅ [molybdenum pentachloride]", "note": "MoCl₅ → MoCl₃* + Cl* + Cl*, in which further bonds part too. Bonds other than its own changed too, and the energies include that. No value is given, since a reaction is crossed far faster than any lasts, so that the rate would rest on what happens next. Even unreacted, the molecule stays bound for over a second."}, {"member": "MoF₆ [molybdenum hexafluoride]", "note": "MoF₆ → MoF₅* + F*. In r²SCAN+rVV10 that rate is 10^4.2 s⁻¹. Even unreacted, the molecule stays bound for over a second.", "r²SCAN+rVV10": 0.92, "rev-vdW-DF2": 0.92, "optB88-vdW": 0.92}, {"member": "MoO₂Cl₂ [dichlorodioxomolybdenum]", "note": "MoO₂Cl₂ → MoO₂Cl* + Cl*. Another proposed path, which might be lower, came to nothing in DFT. Its product is only a shoulder just past the saddle, and no settled form of it was found. No value is given, since a reaction is crossed far faster than any lasts, so that the rate would rest on what happens next. Even unreacted, the molecule stays bound for over a second."}, {"member": "Ru(tmm)(CO)₃ [tricarbonyl(trimethylenemethane)ruthenium]", "note": "Ru(tmm)(CO)₃ → C₇H₅O₃Ru* + H*, by C–H scission, on the face's metal atoms. In r²SCAN+rVV10 that rate is 10^4.2 s⁻¹. Even unreacted, the molecule stays bound for over a second. The bound molecule has a bond far longer than in the gas (Ru–C, by 73%), so it's only loosely called whole. Its binding, and the barriers that count from it, are those of a molecule that has already opened or partly come apart.", "r²SCAN+rVV10": 0.92, "rev-vdW-DF2": 0.92, "optB88-vdW": 0.92}, {"member": "RuO₄ [ruthenium tetroxide]", "note": "RuO₄ → RuO₃* + O*. Its product is only a shoulder just past the saddle, and no settled form of it was found. One of its bonds parts where no saddle was located, so its saddle is that of another stage. Its saddle is very loose, or another motion's. No value is given, since a reaction is crossed far faster than any lasts, so that the rate would rest on what happens next. Even unreacted, the molecule stays bound for over a second."}]}]}